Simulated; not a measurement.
{"formula": "Ag3OsBr9", "space_group": "Cc", "property": "orbital make-up of the electronic states", "method": {"name": "r²SCAN+rVV10, with Löwdin's projections of the states", "program": "our DFT code", "known_error": "In our tests on 61 crystals, our DFT code and VASP agreed within 0.05 eV on a centre and 1 point on a share nine times in ten, but another choice of orbitals often changes a share by 10 to 60% of itself, and typically moves a centre by 0.1 eV, or by 0.3 for an early metal's d and 0.7 for a metal's p."}, "notes": ["Our DFT code projects the states on free atoms' orbitals, made orthogonal by Löwdin's method, and our own script averages over energy, so counts and shares are approximate.", "A shell's centre is the mean energy of the middle 80% of its filled states, over all its element's atoms, and its marks are the means around their 10% and 90% points. Its count includes its share of the bonds, so a formally empty shell has one too.", "Energies are from the Fermi level, and states are counted down to −12 eV, or −17 for Br 4p. A shell may have gaps between its marks, so its centre is a mean and needn't be a level. Weight in a distant band can pull a mark far out, and the centre too.", "Densities of states are of both spins, and are converged to about 5%, except beside narrow peaks and in dips. Those at the Fermi level are averaged over about 0.1 eV, so beside a steep edge they take in its tail.", "The rest of the states lies in shells that aren't named, such as most elements' outer s, or in no orbital, as between the atoms. Most metals' empty p shells aren't projected on, so their neighbours' counts and shares take in part of that weight.", "These states are calculated without spin–orbit coupling, which would split Br 4p and Os 5d.", "The remaining notes are on the crystal's structure and ground state.", "Without a U, r²SCAN+rVV10 can turn an insulating oxide or halide with moments into a metal.", "The magnetic orders were compared without spin–orbit coupling, which is strong on Os, and can change which is lowest.", "r²SCAN+rVV10 can give a metal moments that are too large, or that the real one lacks, and can choose the wrong order."], "caution": "The crystal's structure or ground state is in some doubt; see the notes after the results.", "structure": {"cell": {"a": 13.417, "b": 9.928, "c": 11.348, "beta": 101.93}, "sites": [["Ag", "4a", 0, -0.0158, 0], ["Ag", "4a", 0.0657, 0.3485, 0.1727], ["Ag", "4a", 0.1959, 0.3521, 0.8539], ["Os", "4a", 0.262, 0.2608, 0.5103], ["Br", "4a", 0.0152, 0.4213, 0.7515], ["Br", "4a", 0.1193, 0.1554, 0.3667], ["Br", "4a", 0.1547, 0.4579, 0.5206], ["Br", "4a", 0.1309, 0.1741, 1.0314], ["Br", "4a", 0.1989, 0.1557, 0.6825], ["Br", "4a", 0.3185, 0.364, 0.336], ["Br", "4a", 0.3676, 0.0673, 0.4969], ["Br", "4a", 0.3743, 0.2898, -0.0267], ["Br", "4a", 0.3989, 0.3731, 0.6532]], "relaxed_in": "r²SCAN+rVV10", "starting_structure": "a calculated one from the Alexandria database"}, "values": {"filled_shells": {"Ag 4d": {"electrons_per_atom": 9.8, "centre_eV": -3.11, "lower_mark_eV": -4.5, "upper_mark_eV": -1.4}, "Os 5d": {"electrons_per_atom": 6.2, "centre_eV": -3.5, "lower_mark_eV": -5.2, "upper_mark_eV": -0.7}, "Br 4p": {"electrons_per_atom": 5.3, "centre_eV": -2.65, "lower_mark_eV": -5.0, "upper_mark_eV": -0.8}}, "states_at_the_fermi_level_per_eV_per_atom": 0.38, "mean_states_per_eV_per_atom_in_ranges_from_the_fermi_level": {"−1.5 to 0 eV": 0.96, "−0.3 to 0 eV": 0.47, "0 to 0.3 eV": 0.33, "0 to 1.5 eV": 0.2}, "shares_at_the_fermi_level_percent": {"Br 4p": 64, "Ag 4d": 22, "Os 5d": 11, "the rest": 2}, "states_at_the_fermi_level_per_eV_per_atom_of_its_element": {"Ag 4d": 0.37, "Os 5d": 0.56, "Br 4p": 0.35}}, "ground_state": {"method": "r²SCAN+rVV10", "program": "our DFT code", "energy_above_hull_meV_per_atom": 44, "magnetic_order": "antiferromagnetic"}, "notes_on_the_results": {"notes": ["Within 1.5 eV of the Fermi level the density of states, per eV and atom and averaged over about 0.1 eV, is highest (1.40) at −1.05 eV. Within 1.5 eV of the Fermi level it is lowest (0.000) at +1.30 eV.", "The remaining notes are on the crystal's structure and ground state.", "The crystal's relaxation moved far from the starting structure."]}, "run_times": {"this_property": ["Our DFT code, r²SCAN+rVV10 single point with density of states (52 atoms, 60 k-points, 240-point k-mesh for the density of states, spin-polarised): 2.0 h on 16 vCPUs (Intel Xeon)."]}}